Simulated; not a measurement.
{"formula": "K2Fe(CO3)2", "space_group": "C2/m", "property": "effective masses", "method": {"name": "r²SCAN+U without spin–orbit coupling or phonons, as the bare bands' conductivity masses, averaged over each edge's carriers at 300 K", "program": "The DFT code and BoltzTraP2 26.3.1"}, "notes": ["A carrier's mass is the harmonic mean over directions.", "The distance to the next band is the least at one k-point, among the states within 0.1 eV of the edge.", "The moments are held in their order, which a real crystal may have lost at 300 K. Another order, even of nearly the same energy, can halve or double a heavy mass.", "Values are capped at 50 mₑ. A heavier mass is only rough, and the interpolation's noise can make it far too light.", "These masses can depend strongly on the U, and with the same U two codes differed by a quarter in one of our tests. Real carriers in such a crystal may hop as small polarons, which are left out.", "The remaining notes are on the crystal's structure and ground state.", "In our tests on oxides, the gap in r²SCAN with a U missed measured ones by 0.5 eV on average, and was about as often too wide as too narrow.", "r²SCAN+U can choose the wrong magnetic order, or give one to a crystal that really has none.", "With a U, an order of the d orbitals can distort a crystal far more than it really does."], "caution": "Some of these results are doubtful; see the notes after them.", "structure": {"cell": {"a": 9.026, "b": 5.229, "c": 6.498, "beta": 118.85}, "sites": [["K", "4i", 0.2112, 0, 0.6299], ["Fe", "2a", 0, 0, 0], ["C", "4i", 0.4024, 0, 0.2162], ["O", "4i", 0.2619, 0, 0.2244], ["O", "8j", 0.0259, 0.2863, 0.7803]], "relaxed_in": "r²SCAN+U (U = 2.5 eV on Fe)", "starting_structure": "a calculated one, made by putting other elements into a structure from the Materials Project or the Crystallography Open Database and relaxing it with the learned potential PET-OMat"}, "values": {"electron_mass_mₑ": 6.2, "electron_masses_by_direction_mₑ": {"along b": 2.4, "at 10° from c": 21, "at 10° from the normal to the bc plane": "over 50"}, "electron_density_of_states_mass_mₑ": 7.1, "effective_density_of_conduction_states_at_300_K_per_cm3": 4.7e+20, "distance_to_the_next_conduction_band_of_its_spin_eV": 0.06, "hole_mass_mₑ": 7.2, "hole_masses_by_direction_mₑ": {"along b": 2.9, "along c": 15, "normal to the bc plane": "over 50"}, "hole_density_of_states_mass_mₑ": 8.5, "effective_density_of_valence_states_at_300_K_per_cm3": 6.2e+20, "distance_to_the_next_valence_band_of_its_spin_eV": 1.23}, "ground_state": {"method": "r²SCAN+U", "program": "dft", "energy_above_hull_meV_per_atom": 0, "magnetic_order": "antiferromagnetic"}, "notes_on_the_results": {"notes": ["Electrons: 2.36 mₑ along b, 21.2 at 10° from c and 74 at 10° from the normal to the bc plane, with a harmonic mean of 6.19. Their density-of-states mass, with all bands and valleys, is 7.05 mₑ. At the edge's own wavevector, the next band of its spin lies 0.19 eV higher. Among the states within 0.1 eV of the edge, that vertical distance falls to about 0.06 eV.", "Holes: 2.91 mₑ along b, 14.8 along c and 250 normal to the bc plane, with a harmonic mean of 7.23. Their density-of-states mass, with all bands and valleys, is 8.51 mₑ. At the edge's own wavevector, the next band of its spin lies 1.41 eV lower. Among the states within 0.1 eV of the edge, that vertical distance falls to about 1.23 eV.", "The magnetic cell is twice as large as the crystal's primitive cell. That folds the bands, so the next band can be the same one, brought from another wavevector.", "The remaining notes are on the crystal's structure and ground state.", "The crystal's relaxation began in space group R-3m with 11 atoms in the primitive cell, and didn't keep that symmetry."], "on_the_method": {"known_error": "We have no test on magnets or on bands as narrow as its electrons' and holes', whose masses depend strongly on the functional and the U, and whose real carriers often hop as small polarons."}}, "run_times": {"this_property": ["r²SCAN+U single point with band energies, 4 runs (22 atoms, 144 k-points, spin-polarised): from 46 s (bands at 114 k-points) to 90 s (bands at 320 k-points) on 16 vCPUs (Intel Xeon), summing to 4.7 min.", "BoltzTraP2, band interpolation and Boltzmann transport (22 atoms, 6 bands, 379 irreducible k-points): 4 s on 4 vCPUs (Intel Xeon).", "Together these used 75 vCPU-minutes."]}}